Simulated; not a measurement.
{"formula": "CaGa2O4", "space_group": "P2_1/c", "property": "point defect", "of": {"defect": "Cr on Ga's site", "site_is_one_of": [["Ga", "4e", 0.1749, 0.554, 0.1392], ["Ga", "4e", 0.2356, 0.059, 0.3698], ["Ga", "4e", 0.2898, 0.6096, 0.6177], ["Ga", "4e", 0.3011, 0.0951, 0.8907]]}, "method": {"name": "HSE06 supercell at one k-point, with the atoms held where r²SCAN left them after a search in PBEsol, and corrected for its size", "program": "VASP 6.6.1, with our DFT code for the band gap and the permittivities, and pydefect 0.10.1 for the correction", "known_error": "Twelve levels of V to Ni in five semiconductors, none an oxide or halide, lay 0.2 eV too near the valence band on average and up to 0.75."}, "notes": ["Charges from +3 to −1 were calculated, in a supercell of 112 atoms whose images lie 11.9 Å apart. There, at one mean-value k-point, away from Γ, VASP relaxed 34 defect structures with PBEsol, and then, with r²SCAN, the best at each charge that the defect held. A relaxation stops, often at its first step in the second functional, once it is predicted to gain under 4 meV more in the first or 8 meV in the second, and that gain is counted. One that runs out of steps may have up to 50 meV left. The size correction (after Kumagai and Oba) uses a static permittivity of 9.2 to 11.5 by axis. Of the four sites that Ga has, only three were calculated.", "VASP then ran HSE06 on five of the defect's structures and on the perfect cell, with the atoms held. Those are the states that were stable in r²SCAN or might become so, with any other spin that lay lowest in PBEsol but that neither of the two could hold, and the hybrid hasn't tested any other charge. The valence-band top is the perfect cell's highest level, moved by r²SCAN's step from its k-point to the true top, and the gap of 4.9 eV is HSE06's by our DFT code.", "Only the nearest neighbours are listed, so longer bonds may be left out.", "The remaining notes are on the crystal's structure and ground state.", "The gap in r²SCAN is typically 20 to 30% too narrow, by our tests."], "caution": "Some of these results are doubtful; see the notes after them.", "structure": {"cell": {"a": 7.967, "b": 8.807, "c": 10.588, "beta": 94.86}, "sites": [["Ca", "4e", -0.0009, 0.2127, 0.1297], ["Ca", "4e", 0.4615, 0.236, 0.1468], ["Ga", "4e", 0.1749, 0.554, 0.1392], ["Ga", "4e", 0.2356, 0.059, 0.3698], ["Ga", "4e", 0.2898, 0.6096, 0.6177], ["Ga", "4e", 0.3011, 0.0951, 0.8907], ["O", "4e", 0.029, 0.5285, 0.825], ["O", "4e", 0.1362, 0.7426, 0.0702], ["O", "4e", 0.2085, 0.0703, 0.044], ["O", "4e", 0.2317, 0.2454, 0.2856], ["O", "4e", 0.2753, 0.0848, 0.5411], ["O", "4e", 0.2752, 0.587, 0.303], ["O", "4e", 0.3723, 0.5633, 0.7819], ["O", "4e", 0.4871, 0.6639, 0.5525]], "relaxed_in": "r²SCAN", "starting_structure": "a measured one from the Crystallography Open Database"}, "values": {"host_band_gap_eV": 4.88, "stable_charges": [3, 2, 1, 0, -1], "transition_levels": [{"charges": "+3/+2", "above_valence_band_eV": 0.52, "below_conduction_band_eV": 4.37}, {"charges": "+2/+1", "above_valence_band_eV": 1.05, "below_conduction_band_eV": 3.83}, {"charges": "+1/0", "above_valence_band_eV": 3.21, "below_conduction_band_eV": 1.67}, {"charges": "0/-1", "above_valence_band_eV": 4.57, "below_conduction_band_eV": 0.32}]}, "ground_state": {"method": "r²SCAN", "program": "our DFT code", "energy_above_hull_meV_per_atom": 1, "magnetic_order": "none"}, "notes_on_the_results": {"notes": ["As the Fermi level rises through the gap, the defect's charge goes from +3 to +2, then +1, then 0, then −1. (+3/+2) lies 0.52 eV above the valence-band top and 4.37 eV below the conduction-band bottom. (+2/+1) lies 1.05 eV above the valence-band top and 3.83 eV below the conduction-band bottom. (+1/0) lies 3.21 eV above the valence-band top and 1.67 eV below the conduction-band bottom. (0/−1) lies 4.57 eV above the valence-band top and 0.32 eV below the conduction-band bottom.", "Counting from the valence-band top, the study from r²SCAN's energies, in the same gap, has (+3/+2) at 0.98 eV; (+2/+1) at 1.52 eV; (+1/0) at 3.50 eV; (0/−1) at 4.67 eV.", "At a charge of +3, it has 4 O at 1.63 to 1.67 Å, where Ga had 4 O at 1.83 to 1.87 Å. At a charge of +2, with one unpaired electron and 91% of the atoms' spin on one Cr, it has 4 O at 1.69 to 1.73 Å, where Ga had 4 O at 1.83 to 1.87 Å. At a charge of +1, with two unpaired electrons and 96% of the atoms' spin on one Cr, it has 4 O at 1.77 to 1.79 Å, where Ga had 4 O at 1.83 to 1.87 Å. At a charge of 0, with three unpaired electrons and 96% of the atoms' spin on one Cr, it has 4 O at 1.87 to 1.91 Å, where Ga had 4 O at 1.83 to 1.87 Å. At a charge of −1, with four unpaired electrons and 96% of the atoms' spin on one Cr, it has 4 O at 1.92 to 2.18 Å, where Ga had 4 O at 1.83 to 1.87 Å, and lies 0.3 Å off the site.", "At a charge of +3, HSE06 leaves a force of 1.2 eV/Å, net of any in the perfect cell, on an atom, so that state might gain up to some tenths of an eV by relaxing.", "At a charge of +1 and −1 at least one starting structure didn't settle, or rearranged the whole cell, and is left out. It didn't settle on every site, so a lower one may have been missed. Where Cr has a partly filled d or f shell, its levels are less sure, since its structures and spins come from semilocal functionals, and a hybrid too can misplace such a shell.", "In the study in r²SCAN, the last hole at a charge of +3 is bound hardly more deeply, if at all, than one that traps itself in the perfect crystal, which gains 1.22 eV with its self-interaction avoided. So it may belong or pass to the host, and that charge may not be stable. HSE06 often makes so wide a gap too narrow, by a few tenths of an eV or, in the widest, by over 2 eV, so levels may lie further from one edge or both than is given, and one just inside the true gap may be missed.", "Another form of this crystal is 3 meV per atom lower, so this one may be unstable to a distortion that this supercell can't hold."]}, "run_times": {"this_property": ["Our DFT code, r²SCAN single point (56 atoms, 18 k-points): 14 s on 16 vCPUs (AMD EPYC).", "Our DFT code, HSE06 single point (56 atoms, 8 k-points): 2.6 min on 32 vCPUs (AMD EPYC).", "Our DFT code, r²SCAN single point with band energies (56 atoms, 36 k-points, bands at 4 k-points): 22 s on 16 vCPUs (AMD EPYC).", "Our DFT code, r²SCAN DFPT Γ-point phonons, permittivity and Born charges with their ground state (56 atoms, 18 k-points, further k-points of its own for the field's response): 12 min on 16 vCPUs (AMD EPYC).", "pydefect, finite-size charge corrections, 29 runs: 2 to 3 s each on 4 vCPUs (AMD EPYC), summing to 68 s.", "Its runs, timed or not, include those on the perfect crystal, and the semilocal search for the defect's structures."]}}